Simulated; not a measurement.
{"formula": "Sr3Al2NpO9", "space_group": "P-3m1", "property": "magnetic ground state among collinear orders", "method": {"name": "r²SCAN", "program": "dft", "known_error": "On compounds of Ce, Yb and the actinides in our tests, it told rightly whether a magnet has a net moment or is an antiferromagnet in 29 of 41, and gave moments to 30 of 43 that have no magnetic order."}, "notes": ["The moments are spins alone, and a site's is that within a sphere whose radius is about 0.4 of its atom's shortest bond.", "A label such as O2 counts that element's sites, in the structure's order.", "The values with spin–orbit coupling rest on a further run, with no atom moved and the spins started along c. All the others leave it out. A small change in an actinide's spin doesn't show that the coupling matters little.", "A partly filled 5f shell has several states in r²SCAN, and a calculation can end in one that is up to 0.1 eV per atom above the lowest, with another gap and another ranking of the magnetic orders.", "The moments on neptunium are the spins alone, without the orbital moment, which opposes the spin and is usually as large or larger. The real moments on neptunium, and their order, may be quite different, or they may vanish.", "r²SCAN puts the filled 5f levels of neptunium too high and the empty ones too low, so the real gap may be much wider than r²SCAN's, as it was by 1.5 to 2 eV in our tests of three dioxides.", "With spin–orbit coupling a gap in r²SCAN is usually too narrow, so it needn't be nearer the real one than the gap without.", "The nearest spins form triangles, whose three spins can't all be opposed. So a non-collinear order, which this search leaves out, may be lower."], "caution": "Some of these results are doubtful; see the notes after them.", "values": {"magnetic_order": "antiferromagnetic", "kind_of_order_is_decided_in_this_method": true, "net_moment_μB_per_formula_unit": 0.0, "site_moments_μB": {"Np": [0.98, -0.98], "O2": [0.03, -0.03]}, "with_spin_orbit": {"sizes_of_spin_moments_μB": {"Np": 0.92}}, "without_it_on_the_same_k_points": {"sizes_of_spin_moments_μB": {"Np": 0.98}}, "list_of_orders": [{"order": "the ground state's order (spins opposed in 2/3 of the Np–Np pairs at 5.53 Å and all at 6.90 Å)", "energy_meV_per_magnetic_atom": -0.6}, {"order": "spins opposed in 2/3 of the Np–Np pairs at 5.53 Å and none at 6.90 Å", "energy_meV_per_magnetic_atom": -0.4}, {"order": "spins opposed in none of the Np–Np pairs at 5.53 Å and all at 6.90 Å", "energy_meV_per_magnetic_atom": -0.1}, {"order": "parallel spins", "energy_meV_per_magnetic_atom": 0}]}, "structure": {"cell": {"a": 5.526, "c": 6.896}, "sites": [["Sr", "1a", 0, 0, 0], ["Sr", "2d", "1/3", "2/3", 0.3018], ["Al", "2d", "1/3", "2/3", 0.8567], ["Np", "1b", 0, 0, 0.5], ["O", "3e", 0.5, 0, 0], ["O", "6i", 0.1725, 0.8275, 0.6759]], "relaxed_in": "r²SCAN", "starting_structure": "a calculated one from the Alexandria database"}, "ground_state": {"method": "r²SCAN", "program": "dft", "energy_above_hull_meV_per_atom": 39}, "notes_on_the_results": {"notes": ["By their coarse meshes of k-points, the list's energies can be several meV off.", "The lowest orders that were compared lie within 1 meV per magnetic atom of each other, so in this method the crystal would order only below about 10 K, if at all, unless other pairs of spins couple more strongly.", "Spins are opposed in 2/3 of the Np–Np pairs at 5.53 Å and in all at 6.90 Å. The spins form alternating (011) layers, 3.9 Å apart.", "This is the lowest state found from five collinear starts. The list's distances and energies, per Np, are from rougher runs with fewer k-points, on the structure relaxed from parallel spins. With the full k-points, and relaxed only where that promised a gain, this state lies 0.8 meV per Np below parallel spins. Relaxing this order promised next to no gain, so its structure is the one to which the parallel start relaxed. The list leaves out the state without moments, which lies at +645."]}}